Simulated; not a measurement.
{"formula": "Hf5Sn3", "space_group": "P6_3/mcm", "property": "relaxed structure and ground state", "method": {"name": "PBE", "program": "dft", "in_general": "The crystal is relaxed with density functional theory in a plane-wave PAW code, using PBE, a GGA functional, with spin. DFT starts from a learned potential's guess (PET-MAD or PET-OMat) where that lies near the starting structure, and from the starting structure too where the guess goes far. A few collinear magnetic orders are tried wherever a moment survives, and the relaxation keeps the starting symmetry unless such an order lowers it. All this is at 0 K, for perfectly ordered crystals, without zero-point energy, spin–orbit coupling, a Hubbard U or long-range dispersion forces."}, "structure": {"cell": {"a": 8.45, "c": 5.732}, "sites": [["Hf", "4d", "1/3", "2/3", 0], ["Hf", "6g", 0.2443, 0, 0.25], ["Sn", "6g", 0.607, 0, 0.25]], "relaxed_in": "PBE", "starting_structure": "a measured one from the Crystallography Open Database", "before_relaxation": {"space_group": "P6_3/mcm", "cell": {"a": 8.376, "c": 5.737}, "sites": [["Hf", "4d", "1/3", "2/3", 0], ["Hf", "6g", 0.24, 0, 0.25], ["Sn", "6g", 0.615, 0, 0.25]]}}, "values": {"volume_Å3_per_atom": 22.15, "density_g_per_cm3": 11.7, "formation_energy_eV_per_atom": -0.373, "band_gap_eV": 0.0, "magnetic_order": "none"}, "measured": ["Measured at an unlisted temperature: a = 8.376 Å and c = 5.737 Å (Monatshefte für Chemie 91, 1174, 1960; COD 1523285). The relaxed volume is 1.7% larger. In the measured cell, the relaxed fractional coordinates put every atom within 0.07 Å of its measured place."], "notes_on_the_results": {"notes": ["Relaxed Hf₅Sn₃: space group P6_3/mcm, 16 atoms in the primitive cell, 22.15 Å³ per atom, 11.70 g/cm³", "Neighbours: Hf1 has 8 Hf (2 at 2.87 and 6 at 3.56 Å) and 6 Sn at 2.97 Å. Hf2 has 5 Sn (2 at 2.90, 1 at 3.06 and 2 at 3.13 Å) and 10 Hf (4 at 3.53, 4 at 3.56 and 2 at 3.58 Å). Sn has 9 Hf at 2.90 to 3.13 Å and 2 Sn at 3.39 Å.", "Formation energy: −0.373 eV per atom, from hcp Hf (space group P6_3/mmc) and grey Sn (space group Fd-3m).", "Magnetism: no moments. No lower state came from starting with parallel spins.", "Band gap (PBE): none, so it is a metal. The density of states at the Fermi level, averaged over about 0.1 eV, is 0.52 per eV per atom."]}, "run_times": {"this_calculation": ["PBE single point, 5 runs (16 atoms): from 14 s (150 k-points, spin-polarised, light settings) to 22 s (36 k-points, spin-polarised) on 4 vCPUs, summing to 88 s.", "PBE relaxation (16 atoms, 175 k-points, 5 steps): 15 s on 16 vCPUs (AMD EPYC).", "PBE single point with band energies (16 atoms, 175 k-points, bands at 78 k-points): 13 s on 16 vCPUs (AMD EPYC).", "Together these used 13 vCPU-minutes."]}}